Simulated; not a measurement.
{"series": "Ions by the loss of H from BH(NH2)ₙ, in the gas", "what_changes": "the number of NH2 ligands, n", "about": "These values are gathered from the members' own records, and the series may have further members that aren't given here. A pair of members is compared in the methods that have both. The methods disagree on it if two put it in opposite orders, each by more than any stated margin, and it's otherwise too close to tell if one is within that margin. Signs are counted likewise. A percentage is null where the mean size is within the margin. Agreement between methods doesn't show that they're right.", "quantities": [{"quantity": "the threshold at 0 K of dissociative attachment, with the electron on what is lost, in eV", "methods_and_checks": ["A threshold is the least energy that an electron has to bring for the parts at rest, with no barrier or resonance calculated, and a negative one means that the step gives out energy. Single points in PySCF, in a triple-zeta basis with diffuse functions (quadruple zeta for CCSD(T)), on ωB97X-D3(BJ) structures, with a shared spin–orbit shift and, unless the value is vertical, zero-point energy. A member may never have been made. Each ion has the lowest form that any start reached. Other isomers weren't searched for, and may lie lower. Thresholds of attachment aren't checked against measurements."], "members": [{"member": "e⁻ + BH → B + H⁻", "ωB97M-V": 2.78, "PBE0-D3(BJ)": 2.76, "r²SCAN-D4": 2.61, "B2GP-PLYP-D3(BJ)": 2.89, "CCSD(T)": 2.78}, {"member": "e⁻ + BH(NH2) → B(NH2) + H⁻", "ωB97M-V": 2.09, "PBE0-D3(BJ)": 2.56, "r²SCAN-D4": 2.6, "B2GP-PLYP-D3(BJ)": 2.51, "CCSD(T)": 2.16}, {"member": "e⁻ + BH(NH2)2 → B(NH2)2 + H⁻", "ωB97M-V": 3.85, "PBE0-D3(BJ)": 3.78, "r²SCAN-D4": 3.65, "B2GP-PLYP-D3(BJ)": 3.99, "CCSD(T)": 3.85}], "agreement": {"margin": 0.05, "all methods": {"on_each_member's_sign": {"agree": 3, "disagree": 0}, "on_each_pair's_order": {"agree": 2, "disagree": 0, "too_close_to_tell": 1}}, "PBE0-D3(BJ) against ωB97M-V": {"on_each_member's_sign": {"agree": 3, "disagree": 0}, "on_each_pair's_order": {"agree": 3, "disagree": 0}, "mean_difference": 0.127, "mean_absolute_difference_as_percent_of_the_mean_size": 6.4, "mean_absolute_difference_in_changes_between_members_as_percent_of_their_mean_size": 30.7}, "r²SCAN-D4 against ωB97M-V": {"on_each_member's_sign": {"agree": 3, "disagree": 0}, "on_each_pair's_order": {"agree": 2, "disagree": 0, "too_close_to_tell": 1}, "mean_difference": 0.0467, "mean_absolute_difference_as_percent_of_the_mean_size": 10.1, "mean_absolute_difference_in_changes_between_members_as_percent_of_their_mean_size": 40.3}, "B2GP-PLYP-D3(BJ) against ωB97M-V": {"on_each_member's_sign": {"agree": 3, "disagree": 0}, "on_each_pair's_order": {"agree": 3, "disagree": 0}, "mean_difference": 0.223, "mean_absolute_difference_as_percent_of_the_mean_size": 7.7, "mean_absolute_difference_in_changes_between_members_as_percent_of_their_mean_size": 17.6}, "CCSD(T) against ωB97M-V": {"on_each_member's_sign": {"agree": 3, "disagree": 0}, "on_each_pair's_order": {"agree": 3, "disagree": 0}, "mean_difference": 0.0233, "mean_absolute_difference_as_percent_of_the_mean_size": 0.8, "mean_absolute_difference_in_changes_between_members_as_percent_of_their_mean_size": 4.0}}}, {"quantity": "the threshold at 0 K of dissociative ionisation, in eV", "methods_and_checks": ["A threshold is the least energy that an electron has to bring for the parts at rest, with no barrier or resonance calculated, and a negative one means that the step gives out energy. Single points in PySCF, in a triple-zeta basis with diffuse functions (quadruple zeta for CCSD(T)), on ωB97X-D3(BJ) structures, with a shared spin–orbit shift and, unless the value is vertical, zero-point energy. A member may never have been made. Each ion has the lowest form that any start reached. Other isomers weren't searched for, and may lie lower. The check that follows covers only the members that are marked as within it. On 16 measured thresholds of dissociative ionisation (of halomethanes, three hydrides and three carbonyls), ωB97M-V is off by a mean of 0.25 eV (2.1%), which passes the limit of 3% that was set beforehand, as do its trends."], "members": [{"member": "e⁻ + BH → B⁺ + H + 2 e⁻", "ωB97M-V": 11.79, "PBE0-D3(BJ)": 11.99, "r²SCAN-D4": 12.05, "B2GP-PLYP-D3(BJ)": 11.86, "CCSD(T)": 11.73}, {"member": "e⁻ + BH(NH2) → B(NH2)⁺ + H + 2 e⁻", "ωB97M-V": 11.89, "PBE0-D3(BJ)": 11.92, "r²SCAN-D4": 11.91, "B2GP-PLYP-D3(BJ)": 11.85, "CCSD(T)": 11.96}, {"member": "e⁻ + BH(NH2)2 → B(NH2)2⁺ + H + 2 e⁻", "ωB97M-V": 10.27, "PBE0-D3(BJ)": 10.26, "r²SCAN-D4": 10.28, "B2GP-PLYP-D3(BJ)": 10.27, "CCSD(T)": 10.4}], "agreement": {"margin": 0.05, "all methods": {"on_each_member's_sign": {"agree": 3, "disagree": 0}, "on_each_pair's_order": {"agree": 2, "disagree": 1}}, "PBE0-D3(BJ) against ωB97M-V": {"on_each_member's_sign": {"agree": 3, "disagree": 0}, "on_each_pair's_order": {"agree": 2, "disagree": 1}, "mean_difference": 0.0733, "mean_absolute_difference_as_percent_of_the_mean_size": 0.7, "mean_absolute_difference_in_changes_between_members_as_percent_of_their_mean_size": 13.0}, "r²SCAN-D4 against ωB97M-V": {"on_each_member's_sign": {"agree": 3, "disagree": 0}, "on_each_pair's_order": {"agree": 2, "disagree": 1}, "mean_difference": 0.0967, "mean_absolute_difference_as_percent_of_the_mean_size": 0.9, "mean_absolute_difference_in_changes_between_members_as_percent_of_their_mean_size": 15.4}, "B2GP-PLYP-D3(BJ) against ωB97M-V": {"on_each_member's_sign": {"agree": 3, "disagree": 0}, "on_each_pair's_order": {"agree": 2, "disagree": 0, "too_close_to_tell": 1}, "mean_difference": 0.01, "mean_absolute_difference_as_percent_of_the_mean_size": 0.3, "mean_absolute_difference_in_changes_between_members_as_percent_of_their_mean_size": 6.8}, "CCSD(T) against ωB97M-V": {"on_each_member's_sign": {"agree": 3, "disagree": 0}, "on_each_pair's_order": {"agree": 3, "disagree": 0}, "mean_difference": 0.0467, "mean_absolute_difference_as_percent_of_the_mean_size": 0.8, "mean_absolute_difference_in_changes_between_members_as_percent_of_their_mean_size": 11.7}}}, {"quantity": "the threshold at 0 K of dissociative attachment, with the electron on what remains, in eV", "methods_and_checks": ["A threshold is the least energy that an electron has to bring for the parts at rest, with no barrier or resonance calculated, and a negative one means that the step gives out energy. Single points in PySCF, in a triple-zeta basis with diffuse functions (quadruple zeta for CCSD(T)), on ωB97X-D3(BJ) structures, with a shared spin–orbit shift and, unless the value is vertical, zero-point energy. A member may never have been made. Each ion has the lowest form that any start reached. Other isomers weren't searched for, and may lie lower. Thresholds of attachment aren't checked against measurements."], "members": [{"member": "e⁻ + BH → B⁻ + H", "ωB97M-V": 3.22, "PBE0-D3(BJ)": 2.88, "r²SCAN-D4": 2.72, "B2GP-PLYP-D3(BJ)": 3.18, "CCSD(T)": 3.24}, {"member": "e⁻ + BH(NH2)2 → B(NH2)2⁻ + H", "ωB97M-V": 4.56, "PBE0-D3(BJ)": 4.47, "r²SCAN-D4": 4.46, "B2GP-PLYP-D3(BJ)": 4.52, "CCSD(T)": 4.41}], "agreement": {"margin": 0.05, "all methods": {"on_each_member's_sign": {"agree": 2, "disagree": 0}, "on_each_pair's_order": {"agree": 1, "disagree": 0}}, "PBE0-D3(BJ) against ωB97M-V": {"on_each_member's_sign": {"agree": 2, "disagree": 0}, "on_each_pair's_order": {"agree": 1, "disagree": 0}, "mean_difference": -0.215, "mean_absolute_difference_as_percent_of_the_mean_size": 5.5, "mean_absolute_difference_in_changes_between_members_as_percent_of_their_mean_size": 18.7}, "r²SCAN-D4 against ωB97M-V": {"on_each_member's_sign": {"agree": 2, "disagree": 0}, "on_each_pair's_order": {"agree": 1, "disagree": 0}, "mean_difference": -0.3, "mean_absolute_difference_as_percent_of_the_mean_size": 7.7, "mean_absolute_difference_in_changes_between_members_as_percent_of_their_mean_size": 29.9}, "B2GP-PLYP-D3(BJ) against ωB97M-V": {"on_each_member's_sign": {"agree": 2, "disagree": 0}, "on_each_pair's_order": {"agree": 1, "disagree": 0}, "mean_difference": -0.04, "mean_absolute_difference_as_percent_of_the_mean_size": 1.0, "mean_absolute_difference_in_changes_between_members_as_percent_of_their_mean_size": 0.0}, "CCSD(T) against ωB97M-V": {"on_each_member's_sign": {"agree": 2, "disagree": 0}, "on_each_pair's_order": {"agree": 1, "disagree": 0}, "mean_difference": -0.065, "mean_absolute_difference_as_percent_of_the_mean_size": 2.2, "mean_absolute_difference_in_changes_between_members_as_percent_of_their_mean_size": 12.7}}}]}